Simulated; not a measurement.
{"material": "amorphous In₀.₇Er₀.₃O₁.₅ on GaN", "family": "amorphous insulators on GaN and silicon carbide", "design": {"channel": "GaN", "host": "In", "guest": "Er", "share": 0.3, "nitrogen": 0}, "what": "one cell of amorphous In₀.₇Er₀.₃O₁.₅", "formula": "Er13In31O66", "method": "Quenched from the melt with the learned potential PET-MAD, which also gave the vibrations, and relaxed with its cell in r²SCAN (our DFT code). The gap with vibrations is from one snapshot, so its difference from the gap at rest is noisy. A gap is at Γ. It passes over one filled level for every 20 anions, and up to as many empty ones that are spread over fewer than ten atoms. The optical permittivity is from r²SCAN in VASP.", "check_against_measurements": {"summary": "Barriers for holes were compared with 18 photoemission values from three groups, mostly of simple oxides on GaN. A change of insulator within one group's values was 0.63 eV off, against 1.03 eV for predicting no change, but among the metal oxides alone it was hardly better than predicting no change. Barriers for electrons failed the same check (1.6 eV off, no better than no change), and oxynitrides, the interface's own dipole and the other properties are unchecked.", "properties": {"barrier for holes": {"bar": "missed, with an error in a change of 0.63 eV, where 0.5 was allowed and predicting no change gives 1.03", "least_change_taken_as_resolved": "0.65 eV"}}, "failed": {"barrier for electrons": "an error in a change of 1.63 eV, against a bar of 0.50 and 1.60 for predicting no change"}}, "known_limit": "Against 12 measured cases on GaN and SiC, ten of this method's conduction edges were within about 0.8 eV, as often high as low. MgO's was about 3 eV too low, and that of an oxide of Al and Ti 1.5 eV too high. So a change in the barrier for electrons between insulators was no better than predicting none. Where our DFT code holds a lanthanide's 4f shell in the core, it uses pslibrary's PAW files with an added f projector. That projector was set by agreement with VASP, so a repeat in VASP isn't wholly independent.", "caveats": ["The learned potential treated Er as Y. DFT has Er with its 4f shell in the core, so the edges leave out any 4f levels.", "By our own rule, a cell is partly crystallised if its cations' strongest Bragg peak is over half a perfect crystal's. Glassy ones have 0.15 to 0.4 of it, and some lie between.", "The hybrid's gaps of these glasses can miss those of real films by about 2 eV either way. Silica's is 9.9 eV against a measured 8.9 (Afanas'ev and Stesmans, 2000), and MgO's barriers on GaN are 2.3 eV for holes and 0.1 for electrons, against a measured 1.2 and 2.8 (Supardan and colleagues, 2019)."], "quench_ps": 14.1, "partly_crystallised": false, "density_g_cm3": 7.302, "optical_permittivity_zz": 4.164, "gap_ev": {"r2scan": 1.893, "hse06": 2.851, "dielectric_dependent_pbe0": 3.49, "dielectric_dependent_pbe0_with_vibrations": 3.209}, "cations": {"Er": {"anions_around": 6.615, "median_bond_angstrom": 2.301}, "In": {"anions_around": 5.323, "median_bond_angstrom": 2.15}}, "largest_force_left_ev_angstrom": 0.035, "structure_from_learned_potential": {"lattice_angstrom": [[11.617, 0.0, 0.0], [0.0, 11.617, 0.0], [0.0, 0.0, 11.617]], "sites_fractional": [["O", 0.4732, 0.0576, 0.8751], ["In", 0.9333, 0.7909, 0.1356], ["O", 0.877, 0.6812, 0.4961], ["O", 0.0384, 0.6153, 0.7033], ["O", 0.3034, 0.6811, 0.5798], ["In", 0.2592, 0.8599, 0.5987], ["In", 0.158, 0.5534, 0.2474], ["In", 0.7959, 0.1711, 0.1221], ["In", 0.4655, 0.1089, 0.051], ["O", 0.8005, 0.8194, 0.7265], ["In", 0.1509, 0.0296, 0.7692], ["O", 0.0791, 0.0901, 0.9329], ["O", 0.0057, 0.6658, 0.2315], ["O", 0.9479, 0.1599, 0.2304], ["O", 0.0394, 0.885, 0.03], ["O", 0.7038, 0.4555, 0.6067], ["Er", 0.356, 0.3679, 0.7779], ["O", 0.4457, 0.2466, 0.6365], ["In", 0.6433, 0.8812, 0.6557], ["O", 0.0272, 0.3867, 0.5213], ["Er", 0.8932, 0.0622, 0.6265], ["Er", 0.4035, 0.3755, 0.4951], ["In", 0.6303, 0.2369, 0.6183], ["O", 0.6224, 0.0577, 0.6764], ["O", 0.4948, 0.9349, 0.083], ["O", 0.2574, 0.7054, 0.2531], ["O", 0.9925, 0.5252, 0.0044], ["In", 0.9553, 0.7663, 0.6378], ["O", 0.7225, 0.112, 0.279], ["O", 0.6151, 0.7769, 0.5055], ["In", 0.4802, 0.8771, 0.4248], ["Er", 0.1644, 0.553, 0.5778], ["O", 0.4887, 0.77, 0.2787], ["O", 0.6663, 0.9258, 0.895], ["O", 0.252, 0.5217, 0.8411], ["In", 0.8327, 0.4632, 0.9576], ["O", 0.0378, 0.1668, 0.7003], ["Er", 0.9234, 0.5561, 0.3645], ["O", 0.9186, 0.3973, 0.7907], ["O", 0.8053, 0.2222, 0.5957], ["Er", 0.4096, 0.0695, 0.6884], ["O", 0.7397, 0.5579, 0.8401], ["O", 0.237, 0.0521, 0.5937], ["O", 0.4117, 0.1365, 0.2197], ["In", 0.073, 0.5091, 0.8453], ["In", 0.8709, 0.3881, 0.6144], ["Er", 0.1534, 0.2241, 0.5628], ["Er", 0.4581, 0.8573, 0.8961], ["O", 0.0303, 0.4146, 0.2577], ["O", 0.9942, 0.1325, 0.4631], ["O", 0.7243, 0.6, 0.3211], ["In", 0.2251, 0.2061, 0.9581], ["O", 0.8132, 0.9377, 0.4845], ["In", 0.563, 0.1787, 0.32], ["In", 0.306, 0.0589, 0.3519], ["O", 0.8274, 0.394, 0.4025], ["O", 0.5818, 0.2993, 0.4553], ["O", 0.2309, 0.4674, 0.1062], ["In", 0.3546, 0.8331, 0.1605], ["O", 0.003, 0.9099, 0.2777], ["O", 0.2715, 0.2304, 0.3983], ["O", 0.1086, 0.3343, 0.9105], ["O", 0.0932, 0.8232, 0.5361], ["In", 0.6465, 0.6353, 0.1593], ["Er", 0.4806, 0.6598, 0.608], ["O", 0.3844, 0.2721, 0.0182], ["O", 0.4502, 0.8853, 0.6073], ["O", 0.6036, 0.7375, 0.0205], ["O", 0.8293, 0.0031, 0.0719], ["O", 0.5021, 0.5457, 0.4462], ["In", 0.3462, 0.5682, 0.9935], ["O", 0.6334, 0.1898, 0.0349], ["Er", 0.3163, 0.313, 0.2172], ["In", 0.6123, 0.4621, 0.7696], ["O", 0.4747, 0.5533, 0.1409], ["O", 0.4808, 0.054, 0.4266], ["In", 0.964, 0.2839, 0.3677], ["O", 0.2436, 0.9715, 0.1956], ["O", 0.6338, 0.2852, 0.7975], ["O", 0.8379, 0.0992, 0.823], ["In", 0.71, 0.7291, 0.8686], ["In", 0.0556, 0.3688, 0.0847], ["O", 0.8395, 0.7691, 0.9838], ["O", 0.5104, 0.3377, 0.2389], ["In", 0.4106, 0.6036, 0.3027], ["O", 0.2937, 0.9156, 0.7777], ["In", 0.9629, 0.229, 0.8551], ["O", 0.1043, 0.6089, 0.4146], ["O", 0.4652, 0.4821, 0.6666], ["O", 0.2998, 0.4648, 0.3448], ["O", 0.2909, 0.887, 0.4123], ["O", 0.4795, 0.4672, 0.907], ["In", 0.8814, 0.0302, 0.347], ["Er", 0.9052, 0.9291, 0.9007], ["In", 0.1251, 0.7932, 0.3614], ["Er", 0.0779, 0.0336, 0.1324], ["O", 0.2744, 0.1835, 0.7888], ["Er", 0.555, 0.3791, 0.0611], ["O", 0.7592, 0.8048, 0.2196], ["In", 0.6795, 0.8965, 0.0788], ["O", 0.251, 0.3858, 0.6131], ["O", 0.1643, 0.2198, 0.1289], ["O", 0.3464, 0.7466, 0.0017], ["In", 0.6629, 0.4612, 0.4261], ["In", 0.7596, 0.7757, 0.4009], ["O", 0.8888, 0.2924, 0.0201], ["O", 0.7117, 0.4794, 0.0872], ["In", 0.6577, 0.1096, 0.8575], ["O", 0.0044, 0.9262, 0.7335], ["O", 0.558, 0.7466, 0.7645]]}, "structure_after_r2scan": {"lattice_angstrom": [[11.609, -0.062, -0.139], [-0.062, 11.492, -0.188], [-0.139, -0.188, 11.579]], "sites_fractional": [["O", 0.4726, 0.0565, 0.8776], ["In", 0.9373, 0.7899, 0.131], ["O", 0.8745, 0.681, 0.4941], ["O", 0.0378, 0.6125, 0.7002], ["O", 0.3001, 0.6763, 0.5787], ["In", 0.2595, 0.858, 0.5981], ["In", 0.1589, 0.5497, 0.254], ["In", 0.7984, 0.1754, 0.1222], ["In", 0.4675, 0.1097, 0.0529], ["O", 0.8005, 0.8144, 0.7297], ["In", 0.1516, 0.0283, 0.7707], ["O", 0.0817, 0.0911, 0.9337], ["O", 0.0071, 0.6711, 0.2355], ["O", 0.9519, 0.1599, 0.2286], ["O", 0.0373, 0.8865, 0.0237], ["O", 0.7007, 0.4526, 0.6063], ["Er", 0.3499, 0.3706, 0.7738], ["O", 0.4461, 0.2488, 0.6426], ["In", 0.6405, 0.8812, 0.6698], ["O", 0.0296, 0.3821, 0.5267], ["Er", 0.8979, 0.0634, 0.621], ["Er", 0.4021, 0.3745, 0.4996], ["In", 0.6315, 0.2342, 0.6192], ["O", 0.6143, 0.0594, 0.679], ["O", 0.4963, 0.9347, 0.0827], ["O", 0.2592, 0.703, 0.2535], ["O", 0.9914, 0.5294, 0.0059], ["In", 0.9562, 0.7651, 0.6373], ["O", 0.7257, 0.1121, 0.2752], ["O", 0.6147, 0.7783, 0.5118], ["In", 0.481, 0.8774, 0.4309], ["Er", 0.1602, 0.547, 0.5776], ["O", 0.4917, 0.7699, 0.2799], ["O", 0.6617, 0.9247, 0.8875], ["O", 0.2483, 0.5213, 0.8408], ["In", 0.8309, 0.4608, 0.9562], ["O", 0.0424, 0.1658, 0.6987], ["Er", 0.9186, 0.5605, 0.3581], ["O", 0.9192, 0.3972, 0.7898], ["O", 0.8059, 0.2185, 0.5917], ["Er", 0.4083, 0.0729, 0.696], ["O", 0.7386, 0.5538, 0.8391], ["O", 0.239, 0.0521, 0.5975], ["O", 0.4131, 0.1404, 0.221], ["In", 0.0698, 0.5114, 0.8461], ["In", 0.8693, 0.39, 0.6123], ["Er", 0.1537, 0.2193, 0.5608], ["Er", 0.4541, 0.8561, 0.8948], ["O", 0.0237, 0.4171, 0.2571], ["O", 0.9972, 0.1329, 0.4625], ["O", 0.7202, 0.6001, 0.3204], ["In", 0.2262, 0.2119, 0.9611], ["O", 0.8183, 0.9405, 0.4803], ["In", 0.5677, 0.1794, 0.3188], ["In", 0.3107, 0.0592, 0.35], ["O", 0.8277, 0.3966, 0.4024], ["O", 0.5761, 0.2976, 0.4594], ["O", 0.2317, 0.4647, 0.1096], ["In", 0.3566, 0.8314, 0.161], ["O", 0.0099, 0.9154, 0.2711], ["O", 0.2734, 0.2307, 0.4005], ["O", 0.1085, 0.3361, 0.9113], ["O", 0.0915, 0.8257, 0.534], ["In", 0.6456, 0.639, 0.1578], ["Er", 0.4771, 0.6596, 0.6054], ["O", 0.3859, 0.2737, 0.0297], ["O", 0.4477, 0.8864, 0.6118], ["O", 0.6015, 0.7368, 0.0178], ["O", 0.8267, 0.0074, 0.0623], ["O", 0.5023, 0.5449, 0.4489], ["In", 0.3449, 0.5651, 0.9951], ["O", 0.634, 0.1943, 0.0362], ["Er", 0.3206, 0.3131, 0.2193], ["In", 0.6063, 0.4593, 0.7683], ["O", 0.4741, 0.5518, 0.1394], ["O", 0.4863, 0.054, 0.4229], ["In", 0.9662, 0.2864, 0.3688], ["O", 0.2455, 0.9713, 0.1911], ["O", 0.6476, 0.2864, 0.8002], ["O", 0.8385, 0.0949, 0.8159], ["In", 0.706, 0.7249, 0.867], ["In", 0.0557, 0.3704, 0.0847], ["O", 0.8356, 0.7724, 0.9827], ["O", 0.5203, 0.3436, 0.2417], ["In", 0.4131, 0.6016, 0.3031], ["O", 0.2943, 0.9147, 0.7812], ["In", 0.9632, 0.228, 0.852], ["O", 0.0993, 0.6041, 0.4178], ["O", 0.4591, 0.4853, 0.666], ["O", 0.3024, 0.4622, 0.3475], ["O", 0.292, 0.8879, 0.4118], ["O", 0.4766, 0.4595, 0.9062], ["In", 0.8842, 0.0282, 0.3411], ["Er", 0.9019, 0.9282, 0.8958], ["In", 0.1235, 0.793, 0.3597], ["Er", 0.082, 0.0354, 0.1295], ["O", 0.2788, 0.1874, 0.7938], ["Er", 0.5547, 0.38, 0.0629], ["O", 0.7618, 0.8084, 0.2206], ["In", 0.6813, 0.8975, 0.0767], ["O", 0.2501, 0.383, 0.6109], ["O", 0.1659, 0.2221, 0.1323], ["O", 0.3463, 0.7461, 0.9992], ["In", 0.6597, 0.4579, 0.4223], ["In", 0.7545, 0.7772, 0.403], ["O", 0.8892, 0.2924, 0.0179], ["O", 0.7122, 0.4811, 0.0851], ["In", 0.66, 0.1117, 0.8593], ["O", 0.0017, 0.9259, 0.7325], ["O", 0.5506, 0.7414, 0.7662]]}, "run_times": ["r²SCAN and HSE06 on the channel's crystal in our DFT code (4 atoms): 11 s on 16 vCPUs (Intel Xeon).", "melt, quench and vibrations of the glass with PET-MAD, 6 runs (110 atoms): 1,863 to 2,086 s each on 4 vCPUs (AMD EPYC).", "r²SCAN relaxation of the glass in our DFT code, 6 runs (110 atoms): 272 to 1,212 s each on 16 vCPUs (Intel Xeon).", "levels of the glass in our DFT code, once with HSE06 and twice with dielectric-dependent PBE0, 6 runs (110 atoms): 610 to 817 s each on 16 vCPUs (Intel Xeon).", "melt and quench of the insulator on the channel with PET-MAD, 10 runs (292 atoms): 490 to 2,083 s each on 16 vCPUs (AMD EPYC, Intel Xeon).", "r²SCAN relaxation of the stack in our DFT code, 10 runs (382 atoms): 544 to 1,823 s each on 16 vCPUs (Intel Xeon)."]}